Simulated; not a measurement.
{"formula": "GdMn2O5", "space_group": "Pbam", "property": "a calculation that gave no result", "of": {"calculation": "magnetocrystalline anisotropy", "settings": {"functional": "r2SCAN", "self-consistent": true}}, "method": {"name": "magnetocrystalline anisotropy, for the crystal as relaxed in r²SCAN+U (U = 1.7 eV on Mn)", "program": "dft"}, "notes": ["The remaining notes are on the crystal's structure and ground state.", "In our tests on oxides, the gap in r²SCAN with a U missed measured ones by 0.5 eV on average, and was about as often too wide as too narrow.", "r²SCAN+U can choose the wrong magnetic order, or give one to a crystal that really has none."], "structure": {"cell": {"a": 7.352, "b": 8.552, "c": 5.701}, "sites": [["Gd", "4g", 0.1388, 0.3281, 0], ["Mn", "4e", 0, 0, 0.2558], ["Mn", "4h", 0.0881, 0.6501, 0.5], ["O", "4f", 0, 0.5, 0.2741], ["O", "4g", 0.1605, 0.0542, 0], ["O", "4h", 0.1513, 0.0657, 0.5], ["O", "8i", 0.1029, 0.7943, 0.2454]], "relaxed_in": "r²SCAN+U (U = 1.7 eV on Mn)", "starting_structure": "a measured one from the Crystallography Open Database"}, "ground_state": {"method": "r²SCAN+U", "program": "dft", "energy_above_hull_meV_per_atom": 0, "magnetic_order": "antiferromagnetic"}, "notes_on_the_results": {"notes": ["The anisotropy is not settled, since the spins' response to spin–orbit coupling comes out unstable. An unstable response may be the method's fault, or the calculated collinear order may be no minimum."]}, "run_times": {"this_calculation": ["r²SCAN single point with force-theorem magnetic anisotropy, stopped by an error, 3 runs (64 atoms, 18 k-points, spin-polarised): 10 to 20 min each on 16 vCPUs (AMD EPYC), summing to 41 min."]}}